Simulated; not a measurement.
{"formula": "Dy2O3", "space_group": "Ia-3", "property": "a U for most anions' p and metals' d shells, and the gap", "method": {"name": "ACBN0, starting from the crystal as relaxed in r²SCAN", "program": "Octopus 16.4; Quantum ESPRESSO 7.5", "run_in": "PBEsol+U by ACBN0", "as_run": ["Octopus calculated a U, less its J, for each shell below, from its own orbitals and occupations by ACBN0, self-consistently in PBEsol, without spin or spin–orbit coupling and with no atom moved."], "by_quantity": ["band gap: PBEsol with ACBN0's U's"], "in_general": "ACBN0 gives most anions' p shells and most metals' filled or filling d shells a U, from their Hartree–Fock energy, self-consistently in PBEsol without spin–orbit coupling. Its orbitals aren't orthogonalised, which can change gaps by 1 eV. A magnet starts from its ground state's order, and its orbitals' states aren't searched. On 67 crystals, four magnetic, our tests missed measured gaps by 0.5 eV on average, and by up to 2.4. Octopus calculates the U's and the bands, and Quantum ESPRESSO checks the gap with the same U's. Our own scripts read the gaps from them.", "caveats": ["Our PAW files hold the 4f electrons of Dy in the core, as those of a trivalent ion, so its 4f moments and levels are left out unless a method treats that shell by name."]}, "notes": ["Octopus calculated a U, less its J, for each shell below, from its own orbitals and occupations by ACBN0, self-consistently in PBEsol, without spin or spin–orbit coupling and with no atom moved.", "Hubbard U: O 2p 8.23 eV. No other shell gets one. A state counts towards a U by its share on that shell, so the U is smaller, often by half, where the shell's band mixes with another.", "The band edges were sought on the k-mesh, and at the ground state's own edges and nearest valleys.", "The 4f electrons of Dy are held in the core, so their levels are left out of the gap.", "The pseudopotential of Dy was made with PBE."], "values": {"band_gap_by_ACBN0_in_eV": 6.35, "mean_U_of_the_most_electronegative_anion's_p_shell_by_ACBN0_in_eV": 8.2}, "structure": {"cell": {"a": 10.598}, "sites": [["Dy", "8a", 0, 0, 0], ["Dy", "24d", 0.2825, 0, 0.25], ["O", "48e", 0.0986, 0.141, 0.6295]], "relaxed_in": "r²SCAN", "starting_structure": "a calculated one from the Materials Project"}, "notes_on_the_results": {"notes": ["Band gap: those U's give 6.35 eV (Quantum ESPRESSO, which checks it, gives 6.38 eV). It is indirect, and the least direct one is 6.37 eV. In plain PBEsol, on the same structure, the gap is 3.89 eV."]}, "run_times": {"this_calculation": ["Octopus, PBEsol ACBN0 self-consistent DFT+U ground state with a second run without U (40 atoms, 2×2×2 k-mesh, 54×54×54 real-space grid): 2.6 h on 32 vCPUs (AMD EPYC)."]}}